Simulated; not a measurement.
{"formula": "LiGaW2O8", "space_group": "P2/c", "property": "point defect", "of": {"defect": "F on O's site", "site": ["O", "4g", 0.3698, 0.3799, 0.426]}, "method": {"name": "HSE06 supercell at one k-point, with the atoms held where r²SCAN left them after a search in PBEsol, and corrected for its size", "program": "VASP 6.6.1, with our DFT code for the band gap and the permittivities, and pydefect 0.10.1 for the correction"}, "notes": ["Only the nearest neighbours are listed, so longer bonds may be left out.", "The remaining notes are on the crystal's structure and ground state.", "A real form can lie above another if it is made at high pressure or temperature. DFT can also misrank two forms, as r²SCAN puts rutile above anatase, and hcp Co above bcc.", "In a wide-gap oxide of Ti, V, Nb, Ta, Mo or W, the gap in r²SCAN is typically 0 to 15% below the measured edge of absorption, by our tests."], "caution": "Some of these results are doubtful; see the notes after them.", "values": {"host_band_gap_eV": 4.68, "stable_charges": [1, 0, -1], "transition_levels": [{"charges": "+1/0", "above_valence_band_eV": 3.89, "below_conduction_band_eV": 0.79}, {"charges": "0/-1", "above_valence_band_eV": 4.13, "below_conduction_band_eV": 0.55}]}, "structure": {"cell": {"a": 9.3, "b": 5.665, "c": 4.884, "beta": 90.41}, "sites": [["Li", "2e", 0, 0.16, 0.25], ["Ga", "2f", 0.5, 0.1681, 0.25], ["W", "4g", 0.2498, 0.316, 0.7429], ["O", "4g", 0.1278, 0.1203, 0.6007], ["O", "4g", 0.1524, 0.4005, 0.0589], ["O", "4g", 0.3698, 0.3799, 0.426], ["O", "4g", 0.3861, 0.1186, 0.9105]], "relaxed_in": "r²SCAN", "starting_structure": "a calculated one from the Materials Project"}, "ground_state": {"method": "r²SCAN", "program": "our DFT code", "energy_above_hull_meV_per_atom": 7, "magnetic_order": "none"}, "notes_on_the_results": {"notes": ["Charges from +1 to −1 were calculated, in a supercell of 96 atoms whose images lie 10.9 Å apart. There, at one mean-value k-point, away from Γ, VASP relaxed 13 defect structures with PBEsol, and then, with r²SCAN, the best at each charge that the defect held. A relaxation stops, often at its first step in the second functional, once it is predicted to gain under 4 meV more in the first or 8 meV in the second, and that gain is counted. One that runs out of steps may have up to 50 meV left. The size correction (after Kumagai and Oba) uses a static permittivity of 13 to 21 by axis. Of three sites it is on the one that is lowest at a charge of +1, by 0.01 and 0.24 eV in PBEsol. Its other charges were started only there, and on another site its levels may differ. Of the four sites that O has, only three were calculated.", "VASP then ran HSE06 on four of the defect's structures and on the perfect cell, with the atoms held. Those are the states that were stable in r²SCAN or might become so, and the hybrid hasn't tested any other charge. The valence-band top is the perfect cell's highest level, moved by r²SCAN's step from its k-point to the true top, and the gap of 4.7 eV is HSE06's by our DFT code. These values leave out spin–orbit coupling, which narrows the ground state's gap by 0.02 eV.", "As the Fermi level rises through the gap, the defect's charge goes from +1 to 0, then −1. (+1/0) lies 3.89 eV above the valence-band top and 0.79 eV below the conduction-band bottom. (0/−1) lies 4.13 eV above the valence-band top and 0.55 eV below the conduction-band bottom.", "Counting from the valence-band top, the study from r²SCAN's energies, in the same gap, has (+1/0) at 3.69 eV; (0/−1) unsettled at 4.41 eV. That study's energy at a charge of 0 isn't plain r²SCAN's, whose self-interaction tends to spread a carrier. The trapped electron's energy is taken from its orbital, as calculated in the same structure without that carrier.", "At a charge of +1, it has 1 Ga at 1.99 Å and 2 W at 2.14 to 2.42 Å, where O had 1 Ga at 1.91 Å and 2 W at 1.95 to 2.24 Å. At a charge of 0, with one unpaired electron and 77% of the atoms' spin on one W, it has 1 Ga at 1.97 Å and 2 W at 2.17 to 2.45 Å, where O had 1 Ga at 1.91 Å and 2 W at 1.95 to 2.24 Å. At a charge of −1, it has 1 Ga at 1.94 Å and 2 W at 2.30 to 2.36 Å, where O had 1 Ga at 1.91 Å and 2 W at 1.95 to 2.24 Å.", "With self-interaction taken out, the study in r²SCAN traps an electron 0.99 eV from the conduction-band bottom, at a charge of 0. Methods can differ by half an eV or more on such a carrier, even on one structure.", "The charge 0 is stable by only 0.12 eV, which is within this method's error, so it may not be stable at all. In the study in r²SCAN, the last electron at a charge of −1 is bound hardly more deeply, if at all, than one that traps itself in the perfect crystal, which gains 0.62 eV with its self-interaction avoided. So it may belong or pass to the host, and that charge may not be stable. In such a compound of W, HSE06's gap may be too wide as well as too narrow, and the levels' depths err with it.", "The remaining notes are on the crystal's structure and ground state.", "The crystal lies 7 meV per atom above another structure of this formula, one built by analogy with a form of LiInW₂O₈, in space group C2/c."], "on_the_method": {"known_error": "Twenty donors' levels were 0.13 eV from measured ones on average, but the eight deeper than 0.1 eV were 0.3 off and the worst 1.2."}}, "run_times": {"this_property": ["Our DFT code, r²SCAN single point (24 atoms, 36 k-points): 10 s on 4 vCPUs (AMD EPYC).", "Our DFT code, HSE06 single point with band energies (24 atoms, 24 k-points, bands at 5 k-points): 92 s on 16 vCPUs (AMD EPYC).", "Our DFT code, r²SCAN single point with band energies (24 atoms, 72 k-points, bands at 4 k-points): 18 s on 4 vCPUs (AMD EPYC).", "Our DFT code, r²SCAN DFPT Γ-point phonons, permittivity and Born charges with their ground state (24 atoms, 36 k-points, further k-points of its own for the field's response): 53 s on 16 vCPUs (AMD EPYC).", "pydefect, finite-size charge corrections, 20 runs: 2 to 3 s each on 4 vCPUs, summing to 42 s.", "Its runs, timed or not, include those on the perfect crystal, and the semilocal search for the defect's structures."]}}